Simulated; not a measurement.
{"material": "amorphous Al₀.₆La₀.₄O₁.₅ on Ge", "family": "amorphous insulators on silicon, germanium and other cubic channels", "design": {"channel": "Ge", "host": "Al", "guest": "La", "share": 0.4, "nitrogen": 0}, "what": "one cell of amorphous Al₀.₆La₀.₄O₁.₅", "formula": "Al25La17O63", "method": "Quenched from the melt with the learned potential PET-MAD, which also gave the vibrations, and relaxed with its cell in r²SCAN (our DFT code). The gap with vibrations is from one snapshot, so its difference from the gap at rest is noisy. A gap is at Γ. It passes over one filled level for every 20 anions, and up to as many empty ones that are spread over fewer than ten atoms. The optical permittivity is from r²SCAN in VASP.", "check_against_measurements": {"summary": "This method failed its check, against internal photoemission from one group on 12 channels and photoemission from seven groups on silicon. Between channels, a change in the insulator's conduction edge over the channel's valence edge was 0.68 eV off (root mean square), where 0.5 was allowed and predicting no change gives 0.70. A change of insulator was 0.69 eV off for electrons, against 0.64, and 0.87 for holes, against 0.92. Without silica, both were about twice as far off as predicting no change. Against internal photoemission, the conduction edges of insulators other than silica lay 0.5 eV too low on silicon, on average, and 0.5 eV too high on germanium. Barriers for holes were 0.7 eV too high on average, and Al₂O₃'s and HfO₂'s on silicon 0.9 to 2.3 eV too high. Nine of the alloy channels weren't compared, SiGe among them. The channel's gap, which the barrier for electrons subtracts, is unchecked, as are the density, the permittivity and the bonds.", "properties": {}}, "caveats": ["By our own rule, a cell is partly crystallised if its cations' strongest Bragg peak is over half a perfect crystal's. Glassy ones have 0.15 to 0.4 of it, and some lie between.", "The hybrid's gaps of these glasses can miss those of real films by about 2 eV either way. Silica's is 9.9 eV against a measured 8.9 (Afanas'ev and Stesmans, 2000)."], "quench_ps": 13.8, "partly_crystallised": false, "density_g_cm3": 4.542, "optical_permittivity_zz": 3.341, "gap_ev": {"r2scan": 4.089, "hse06": 5.155, "dielectric_dependent_pbe0": 6.344, "dielectric_dependent_pbe0_with_vibrations": 6.328}, "cations": {"Al": {"anions_around": 4.12, "median_bond_angstrom": 1.776}, "La": {"anions_around": 7.0, "median_bond_angstrom": 2.527}}, "largest_force_left_ev_angstrom": 0.066, "structure_from_learned_potential": {"lattice_angstrom": [[11.404, 0.0, 0.0], [0.0, 11.404, 0.0], [0.0, 0.0, 11.404]], "sites_fractional": [["Al", 0.1179, 0.2375, 0.2399], ["O", 0.0875, 0.936, 0.3687], ["O", 0.6882, 0.8377, 0.0533], ["Al", 0.6279, 0.0723, 0.3421], ["La", 0.8604, 0.6253, 0.5218], ["O", 0.6937, 0.1906, 0.4367], ["O", 0.4415, 0.6204, 0.665], ["La", 0.8496, 0.2818, 0.3441], ["O", 0.5572, 0.9569, 0.2378], ["O", 0.2741, 0.5039, 0.5244], ["O", 0.858, 0.5143, 0.3269], ["O", 0.7164, 0.9536, 0.787], ["O", 0.0313, 0.6149, 0.6653], ["O", 0.6391, 0.3885, 0.9691], ["La", 0.8838, 0.9313, 0.3314], ["Al", 0.4289, 0.808, 0.9093], ["La", 0.9611, 0.544, 0.8683], ["O", 0.167, 0.8012, 0.1857], ["Al", 0.2259, 0.5964, 0.4093], ["Al", 0.1778, 0.3185, 0.9771], ["O", 0.9685, 0.2309, 0.18], ["Al", 0.7505, 0.4517, 0.0615], ["Al", 0.9998, 0.1488, 0.055], ["La", 0.7108, 0.1951, 0.0623], ["O", 0.7396, 0.0981, 0.2344], ["O", 0.9609, 0.3549, 0.7461], ["O", 0.3958, 0.0352, 0.8501], ["Al", 0.4972, 0.3862, 0.0332], ["O", 0.0108, 0.8237, 0.8009], ["O", 0.2983, 0.5384, 0.2875], ["O", 0.7299, 0.7112, 0.8566], ["O", 0.1511, 0.9355, 0.9759], ["Al", 0.5547, 0.0149, 0.8207], ["Al", 0.0373, 0.7726, 0.6559], ["O", 0.7196, 0.3716, 0.191], ["La", 0.2936, 0.5689, 0.8605], ["O", 0.9473, 0.9013, 0.132], ["O", 0.0667, 0.3567, 0.3398], ["O", 0.3083, 0.0478, 0.5419], ["La", 0.3347, 0.084, 0.0369], ["Al", 0.0258, 0.2176, 0.7791], ["O", 0.1467, 0.2252, 0.6758], ["Al", 0.0965, 0.9273, 0.1198], ["Al", 0.6532, 0.7026, 0.9928], ["La", 0.0912, 0.4091, 0.5677], ["La", 0.3446, 0.188, 0.7323], ["O", 0.4828, 0.4831, 0.1558], ["Al", 0.3881, 0.6042, 0.1794], ["O", 0.0615, 0.2209, 0.9328], ["O", 0.5101, 0.6752, 0.9355], ["La", 0.6537, 0.563, 0.2876], ["Al", 0.337, 0.0758, 0.3929], ["Al", 0.4618, 0.8501, 0.303], ["Al", 0.1448, 0.8179, 0.8812], ["O", 0.1214, 0.0819, 0.139], ["O", 0.2894, 0.2336, 0.9142], ["O", 0.5199, 0.8569, 0.7886], ["O", 0.7089, 0.5964, 0.0861], ["O", 0.1677, 0.851, 0.6321], ["O", 0.7341, 0.7311, 0.3814], ["O", 0.6954, 0.9651, 0.4437], ["O", 0.8749, 0.4229, 0.9865], ["O", 0.2379, 0.1819, 0.3337], ["O", 0.2625, 0.7433, 0.4241], ["O", 0.7218, 0.2742, 0.6729], ["O", 0.6821, 0.7629, 0.6124], ["O", 0.5519, 0.1058, 0.6935], ["O", 0.4347, 0.8866, 0.0403], ["La", 0.5555, 0.2592, 0.5486], ["O", 0.1026, 0.6896, 0.9584], ["O", 0.8926, 0.3974, 0.5275], ["La", 0.8647, 0.9049, 0.9381], ["La", 0.3617, 0.8238, 0.6127], ["O", 0.4702, 0.2521, 0.1056], ["O", 0.9357, 0.8188, 0.5492], ["La", 0.7793, 0.0763, 0.6196], ["O", 0.3306, 0.9397, 0.31], ["O", 0.4448, 0.3851, 0.6707], ["O", 0.2931, 0.7833, 0.8373], ["O", 0.4782, 0.1402, 0.3721], ["O", 0.9217, 0.0951, 0.4553], ["O", 0.8727, 0.0946, 0.9914], ["O", 0.5123, 0.4554, 0.4461], ["Al", 0.149, 0.6633, 0.1037], ["Al", 0.8304, 0.3776, 0.6667], ["O", 0.4253, 0.4387, 0.9114], ["O", 0.0562, 0.5657, 0.1672], ["La", 0.589, 0.5087, 0.7904], ["O", 0.5932, 0.0476, 0.9776], ["Al", 0.2033, 0.848, 0.3307], ["O", 0.0728, 0.5773, 0.4192], ["Al", 0.0112, 0.5038, 0.296], ["Al", 0.4214, 0.5012, 0.5672], ["La", 0.3765, 0.3389, 0.2737], ["Al", 0.5753, 0.9331, 0.0849], ["O", 0.7775, 0.516, 0.7053], ["O", 0.1453, 0.4456, 0.9001], ["O", 0.2084, 0.3061, 0.1295], ["O", 0.9551, 0.0942, 0.7218], ["Al", 0.6508, 0.821, 0.4748], ["O", 0.4998, 0.829, 0.4509], ["O", 0.4789, 0.7132, 0.2359], ["La", 0.0904, 0.0344, 0.5566], ["Al", 0.6673, 0.8095, 0.7543], ["O", 0.2941, 0.6273, 0.0638]]}, "structure_after_r2scan": {"lattice_angstrom": [[11.741, 0.197, 0.084], [0.197, 11.453, 0.185], [0.084, 0.185, 11.002]], "sites_fractional": [["Al", 0.1296, 0.2564, 0.2532], ["O", 0.0887, 0.9439, 0.3649], ["O", 0.6956, 0.8464, 0.0557], ["Al", 0.6261, 0.0768, 0.3482], ["La", 0.8576, 0.6204, 0.5093], ["O", 0.6876, 0.1951, 0.4367], ["O", 0.4397, 0.5965, 0.6685], ["La", 0.8555, 0.2826, 0.3454], ["O", 0.5575, 0.9656, 0.244], ["O", 0.2537, 0.5335, 0.542], ["O", 0.8614, 0.5172, 0.3182], ["O", 0.7127, 0.9567, 0.7872], ["O", 0.0149, 0.5965, 0.659], ["O", 0.6506, 0.3996, 0.9742], ["La", 0.8869, 0.9381, 0.3243], ["Al", 0.4306, 0.8205, 0.9145], ["La", 0.9767, 0.5455, 0.8846], ["O", 0.1753, 0.8027, 0.1703], ["Al", 0.2132, 0.6122, 0.4096], ["Al", 0.1848, 0.3145, 0.9685], ["O", 0.9971, 0.2066, 0.2036], ["Al", 0.7549, 0.4557, 0.0732], ["Al", 0.0188, 0.1431, 0.0622], ["La", 0.7176, 0.1984, 0.0548], ["O", 0.7386, 0.0952, 0.2336], ["O", 0.9554, 0.3491, 0.7557], ["O", 0.3962, 0.0231, 0.8583], ["Al", 0.5087, 0.395, 0.0338], ["O", 0.9757, 0.7826, 0.8048], ["O", 0.2967, 0.5454, 0.2957], ["O", 0.7263, 0.7063, 0.8597], ["O", 0.1031, 0.9243, 0.9313], ["Al", 0.5505, 0.0174, 0.821], ["Al", 0.0174, 0.7521, 0.6555], ["O", 0.7198, 0.3682, 0.2028], ["La", 0.3034, 0.568, 0.8561], ["O", 0.9569, 0.9046, 0.1292], ["O", 0.0709, 0.3726, 0.34], ["O", 0.2961, 0.0182, 0.5453], ["La", 0.3533, 0.0965, 0.0508], ["Al", 0.0162, 0.2067, 0.7846], ["O", 0.1278, 0.2076, 0.6688], ["Al", 0.1002, 0.919, 0.0896], ["Al", 0.6561, 0.7127, 0.004], ["La", 0.0913, 0.4075, 0.5759], ["La", 0.3267, 0.1656, 0.7203], ["O", 0.4854, 0.487, 0.1615], ["Al", 0.3906, 0.6084, 0.186], ["O", 0.0717, 0.2215, 0.9335], ["O", 0.5166, 0.6881, 0.9484], ["La", 0.6427, 0.5632, 0.2976], ["Al", 0.338, 0.0738, 0.3994], ["Al", 0.4616, 0.8562, 0.2988], ["Al", 0.1413, 0.8087, 0.8416], ["O", 0.1473, 0.06, 0.1092], ["O", 0.3004, 0.2351, 0.9097], ["O", 0.5245, 0.8605, 0.7859], ["O", 0.7075, 0.5991, 0.0975], ["O", 0.1505, 0.8225, 0.6733], ["O", 0.7201, 0.7271, 0.3788], ["O", 0.6935, 0.9648, 0.4499], ["O", 0.8819, 0.4262, 0.0055], ["O", 0.2423, 0.1884, 0.3447], ["O", 0.2538, 0.7567, 0.4233], ["O", 0.7328, 0.2669, 0.6845], ["O", 0.6795, 0.7578, 0.6164], ["O", 0.5433, 0.1155, 0.694], ["O", 0.4461, 0.8918, 0.0535], ["La", 0.567, 0.2784, 0.5673], ["O", 0.1271, 0.6804, 0.9366], ["O", 0.8985, 0.3871, 0.5257], ["La", 0.8797, 0.9202, 0.9254], ["La", 0.3567, 0.8131, 0.6116], ["O", 0.477, 0.262, 0.1116], ["O", 0.9368, 0.8171, 0.5381], ["La", 0.7774, 0.0768, 0.6189], ["O", 0.3318, 0.9483, 0.3007], ["O", 0.3797, 0.3467, 0.6289], ["O", 0.3046, 0.7877, 0.8369], ["O", 0.4739, 0.1407, 0.3867], ["O", 0.9189, 0.0933, 0.4611], ["O", 0.8872, 0.1099, 0.0003], ["O", 0.4979, 0.4569, 0.4459], ["Al", 0.1607, 0.6638, 0.0927], ["Al", 0.8322, 0.3737, 0.6697], ["O", 0.4467, 0.4444, 0.8999], ["O", 0.0578, 0.5727, 0.1473], ["La", 0.603, 0.5441, 0.7956], ["O", 0.5914, 0.0583, 0.9767], ["Al", 0.205, 0.8627, 0.3166], ["O", 0.0652, 0.5944, 0.406], ["Al", 0.0108, 0.515, 0.2855], ["Al", 0.3962, 0.4901, 0.5657], ["La", 0.3854, 0.3412, 0.2846], ["Al", 0.5835, 0.9412, 0.0878], ["O", 0.7635, 0.5104, 0.6802], ["O", 0.1558, 0.4422, 0.8832], ["O", 0.2131, 0.3064, 0.1277], ["O", 0.9472, 0.0792, 0.7402], ["Al", 0.6458, 0.8223, 0.4758], ["O", 0.4971, 0.8347, 0.4547], ["O", 0.4767, 0.7139, 0.2442], ["La", 0.0792, 0.0191, 0.5617], ["Al", 0.6702, 0.8148, 0.7577], ["O", 0.3031, 0.6246, 0.0632]]}, "run_times": ["r²SCAN and HSE06 on the channel's crystal in our DFT code (8 atoms): 44 s on 16 vCPUs (Intel Xeon).", "melt, quench and vibrations of the glass with PET-MAD, 6 runs (105 atoms): 1,071 to 1,302 s each on 4 vCPUs (Intel Xeon).", "r²SCAN relaxation of the glass in our DFT code, 6 runs (105 atoms): 210 to 512 s each on 16 vCPUs (AMD EPYC, Intel Xeon).", "levels of the glass in our DFT code, once with HSE06 and twice with dielectric-dependent PBE0, 6 runs (105 atoms): 208 to 375 s each on 16 vCPUs (AMD EPYC).", "melt and quench of the insulator on the channel with PET-MAD, 10 runs (234 atoms): 540 to 1,169 s each on 16 vCPUs (AMD EPYC, Intel Xeon).", "r²SCAN relaxation of the stack in our DFT code, 10 runs (234 atoms): 263 to 617 s each on 16 vCPUs (AMD EPYC, Intel Xeon)."]}